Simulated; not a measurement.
{"material": "amorphous SiO₂/largely crystalline HfO₂ with an oxide layer of 50% Lu and 50% Tl", "family": "dipole layers between amorphous silica and largely crystalline hafnia", "design": {"dopant": "Tl", "codopant": "Lu", "share": 50}, "added_cations_1e14_per_cm2": {"Lu": 3.63, "Tl": 3.63}, "method": "Learned potentials made this structure. NEP89 quenched the two films, and PET-MAD relaxed them, and then, with every mass set to 25 u, melted the middle of the stack at 5000 K, held it at 3200 K for 4.5 ps, cooled it to 1400 K in 9 ps and then to 100 K, and relaxed it. r²SCAN at 500 eV (PAW, Γ point, dipole correction) then relaxed it for up to 12 steps, towards 0.12 eV/Å. Atoms tagged 0 stayed where the potentials put them, and those tagged 2 moved as one body. The undoped stacks' and crystalline oxides' values were calculated beforehand in the DFT code, with the same PAW files. A threshold shift is the vacuum step of a blank, which is the same stack with a layer of HfO₂, less this stack's.", "check_against_measurements": "This method missed its check: for six elements, differences between mean shifts were 0.32 V off, where 0.25 was allowed and predicting no change gives 0.44. That supports a large change's direction, and not its size. The other quantities are unchecked. No measured shift was compared for Lu. No measured shift was compared for Tl.", "limits": "There is no silicon channel, gate metal or fixed charge, and the layer was put at the interface by hand. The potentials have no explicit long-range electrostatics. PET-MAD's energies favour large dipoles more than r²SCAN's do, so it probably exaggerates differences between layers. The slab's free faces can set its gap. The melt's height is fixed by an assumed volume for each oxide, which the added thickness mostly repeats.", "note": "This is one small glass. Its step scatters from glass to glass by 0.6 to 1.2 V, depending on the layer, so only the mean of many is a prediction. A state's shares are as the DFT code divides it among the atoms, and another division would give other shares.", "zero_of_the_shifts": "The blank only adds HfO₂ to HfO₂, which should shift nothing, yet its vacuum step lies 0.26 ± 0.05 V from that of the stack with no layer, for an unknown cause. So the zero of these shifts is unsure by about that much, and those from the blank were mostly more negative than the measured ones.", "threshold_shift_of_all_cells_V": {"mean": -0.734, "standard_error": 0.084, "cells": 125, "mean_from_the_stack_with_no_layer": -0.454}, "r2SCAN": {"vacuum_step_hafnia_less_silica_eV": -2.375, "slab_gap_eV": 1.922, "highest_filled_state_shares": {"Si": 0.06, "O": 0.93, "Hf": 0.0, "Tl": 0.0, "Lu": 0.0}, "lowest_empty_state_shares": {"Si": 0.0, "O": 0.38, "Hf": 0.55, "Tl": 0.07, "Lu": 0.0}, "threshold_shift_V": 0.774, "largest_force_left_eV_per_angstrom": 0.107, "dopants": {"Lu": {"effective_coordination_number": 5.03, "oxygen_bond_angstrom": 2.189, "share_of_its_oxygens_on_Si": 0.2, "share_of_its_oxygens_on_Hf": 0.85}, "Tl": {"effective_coordination_number": 4.89, "oxygen_bond_angstrom": 2.799, "share_of_its_oxygens_on_Si": 0.62, "share_of_its_oxygens_on_Hf": 0.43}}, "Si_O_Si_bridges": 45, "oxygens_on_one_Si": 7, "O_O_bonds": 0}, "structure_from_the_learned_potentials": {"cell_angstrom": [10.5, 10.5, 29.0], "elements": "Si Si Si Si O Si O O O O O O O O Si O Si O O O O Si Si O Si O Si Si O Si O Si O O Si O O Si Si O Si O O O Si O Si O O O O O O O O Si O O O Si O O O O O O Si O O O Si O O O O Hf Hf Hf O O Hf O Hf O Hf O O Hf O O Hf Hf O O Hf Hf O O Hf Hf O O O O Hf O O Hf O Hf O O Hf O O O O O O O Hf O O O O Hf Hf O O O O O Hf Hf O O O O O O O O Hf Hf O O O Tl Lu Lu Tl O O O Lu Lu Tl O Tl O", "tags": "1011010101001010100110011001000000101001000111001101111100101101010111101222222221111221111221211111112211122121212122121112112122111222121222221111111111111111", "positions_angstrom": [[7.034, 9.234, 13.934], [0.029, 0.477, 6.365], [5.15, 2.713, 12.261], [1.409, 0.828, 9.906], [0.359, 4.674, 5.726], [9.517, 2.558, 11.128], [9.82, 3.483, 7.748], [8.893, 1.333, 12.092], [0.684, 6.24, 7.935], [7.786, 9.381, 12.478], [0.181, 1.954, 5.713], [3.672, 9.9, 8.017], [10.438, 6.727, 10.787], [10.15, 7.222, 5.736], [4.675, 3.965, 9.614], [7.643, 7.976, 5.814], [10.428, 5.882, 9.327], [6.54, 6.491, 7.612], [8.519, 3.264, 5.445], [4.532, 1.205, 12.509], [3.545, 9.158, 12.155], [5.299, 6.483, 8.624], [2.772, 0.63, 7.415], [4.064, 3.896, 12.738], [9.067, 10.177, 11.861], [7.267, 3.893, 7.667], [9.726, 9.904, 8.886], [3.416, 5.147, 11.885], [4.418, 3.445, 8.116], [9.18, 8.419, 6.241], [9.658, 9.838, 5.565], [4.358, 3.107, 6.546], [4.987, 6.878, 5.534], [2.139, 1.494, 8.644], [0.262, 5.186, 11.746], [1.559, 10.446, 6.573], [5.589, 8.479, 13.603], [0.732, 6.16, 6.305], [6.57, 6.749, 6.024], [5.089, 7.923, 9.349], [3.713, 6.039, 6.196], [9.44, 8.628, 7.86], [3.912, 6.239, 7.8], [5.291, 2.872, 10.632], [5.115, 9.553, 8.801], [4.283, 6.516, 12.19], [8.556, 4.02, 8.622], [9.779, 0.637, 7.809], [6.514, 2.88, 13.059], [10.174, 5.946, 13.17], [2.232, 6.563, 5.804], [0.255, 1.799, 10.444], [5.666, 5.272, 9.633], [2.466, 0.684, 11.108], [8.483, 3.149, 10.013], [3.932, 0.089, 11.471], [7.074, 5.351, 5.374], [8.817, 5.601, 8.945], [10.027, 3.697, 12.184], [9.993, 3.36, 6.136], [0.494, 4.582, 10.143], [6.44, 9.853, 8.063], [3.708, 4.437, 5.848], [0.754, 9.889, 9.51], [3.584, 1.677, 6.457], [1.861, 5.47, 12.284], [7.146, 3.866, 6.042], [3.369, 4.62, 10.351], [4.921, 10.35, 10.255], [8.834, 9.931, 10.239], [4.158, 7.937, 13.055], [5.812, 2.971, 5.812], [8.326, 4.424, 15.177], [0.504, 6.678, 23.573], [7.507, 6.678, 23.566], [4.007, 0.059, 22.096], [5.756, 2.724, 23.196], [7.506, 0.061, 22.097], [5.756, 4.194, 21.803], [9.258, 6.723, 21.61], [9.255, 2.723, 23.203], [4.601, 7.867, 19.281], [2.646, 8.123, 19.589], [7.571, 5.582, 19.978], [9.32, 6.485, 19.359], [5.757, 6.722, 21.61], [9.257, 4.194, 21.812], [2.19, 4.546, 19.424], [9.4, 1.205, 18.29], [7.814, 8.196, 14.898], [7.688, 2.213, 14.57], [7.507, 5.309, 22.093], [7.502, 3.871, 23.623], [9.598, 1.845, 15.264], [0.507, 5.311, 22.099], [9.961, 5.528, 15.249], [3.967, 5.343, 20.065], [9.459, 9.229, 17.236], [0.001, 2.479, 16.907], [2.178, 1.099, 19.136], [5.509, 1.228, 18.442], [0.507, 7.343, 15.185], [2.253, 1.474, 21.614], [2.255, 9.447, 21.812], [5.477, 2.671, 19.639], [2.176, 9.316, 18.149], [9.459, 6.449, 17.233], [0.504, 0.061, 22.099], [5.758, 1.471, 21.613], [7.706, 8.083, 16.906], [2.252, 6.725, 21.615], [0.547, 0.169, 20.022], [4.006, 5.31, 22.094], [6.617, 2.585, 16.092], [4.008, 6.676, 23.569], [6.993, 0.258, 14.483], [9.255, 9.446, 21.807], [4.007, 3.869, 23.622], [0.155, 8.039, 19.401], [5.757, 9.443, 21.806], [5.754, 6.158, 19.264], [7.422, 2.931, 19.949], [7.992, 8.069, 19.095], [0.506, 1.429, 23.574], [3.735, 10.372, 19.998], [9.28, 2.57, 19.707], [2.256, 2.723, 23.199], [6.587, 6.402, 17.393], [7.505, 9.12, 23.624], [0.503, 9.121, 23.624], [0.888, 2.882, 19.286], [0.4, 5.301, 20.04], [9.34, 9.776, 19.174], [2.255, 7.974, 23.2], [4.007, 9.118, 23.623], [0.506, 3.871, 23.626], [9.214, 3.775, 18.017], [7.506, 1.428, 23.573], [3.374, 2.816, 19.391], [4.005, 1.427, 23.568], [2.256, 4.196, 21.81], [9.256, 1.474, 21.616], [5.756, 7.972, 23.196], [9.255, 7.972, 23.196], [0.726, 4.217, 15.963], [1.672, 1.455, 17.224], [6.294, 9.331, 17.211], [1.164, 1.367, 13.736], [5.79, 9.779, 19.195], [0.93, 7.751, 13.179], [4.802, 0.707, 16.064], [2.963, 7.654, 14.098], [7.645, 10.497, 20.037], [2.195, 6.451, 18.384], [7.334, 4.284, 17.115], [0.715, 8.024, 17.177], [3.319, 5.6, 15.776], [10.411, 9.59, 12.544], [7.479, 7.363, 10.718], [5.591, 4.291, 18.438]]}, "structure_after_r2SCAN": {"cell_angstrom": [10.5, 10.5, 29.0], "elements": "Si Si Si Si O Si O O O O O O O O Si O Si O O O O Si Si O Si O Si Si O Si O Si O O Si O O Si Si O Si O O O Si O Si O O O O O O O O Si O O O Si O O O O O O Si O O O Si O O O O Hf Hf Hf O O Hf O Hf O Hf O O Hf O O Hf Hf O O Hf Hf O O Hf Hf O O O O Hf O O Hf O Hf O O Hf O O O O O O O Hf O O O O Hf Hf O O O O O Hf Hf O O O O O O O O Hf Hf O O O Tl Lu Lu Tl O O O Lu Lu Tl O Tl O", "tags": "1011010101001010100110011001000000101001000111001101111100101101010111101222222221111221111221211111112211122121212122121112112122111222121222221111111111111111", "positions_angstrom": [[6.696, 9.282, 13.726], [0.029, 0.477, 6.365], [4.961, 2.672, 12.181], [1.34, 0.871, 9.887], [0.359, 4.674, 5.726], [9.403, 2.533, 11.096], [9.82, 3.483, 7.748], [8.699, 1.347, 12.016], [0.684, 6.24, 7.935], [7.484, 9.462, 12.306], [0.181, 1.954, 5.713], [3.672, 9.9, 8.017], [10.502, 6.797, 10.742], [10.15, 7.222, 5.736], [4.575, 3.995, 9.599], [7.643, 7.976, 5.814], [10.418, 5.917, 9.326], [6.54, 6.491, 7.612], [8.519, 3.264, 5.445], [4.432, 1.146, 12.491], [3.282, 9.13, 11.914], [5.299, 6.483, 8.624], [2.772, 0.63, 7.415], [3.877, 3.828, 12.692], [8.828, 10.217, 11.78], [7.267, 3.893, 7.667], [9.726, 9.904, 8.886], [3.236, 5.088, 11.862], [4.418, 3.445, 8.116], [9.18, 8.419, 6.241], [9.658, 9.838, 5.565], [4.358, 3.107, 6.546], [4.987, 6.878, 5.534], [2.139, 1.494, 8.644], [0.14, 5.097, 11.742], [1.559, 10.446, 6.573], [5.252, 8.558, 13.432], [0.732, 6.16, 6.305], [6.57, 6.749, 6.024], [5.049, 7.906, 9.37], [3.713, 6.039, 6.196], [9.44, 8.628, 7.86], [3.912, 6.239, 7.8], [5.087, 2.825, 10.572], [5.103, 9.538, 8.813], [4.049, 6.482, 12.157], [8.556, 4.02, 8.622], [9.779, 0.637, 7.809], [6.361, 2.928, 12.881], [9.871, 5.924, 13.009], [2.232, 6.563, 5.804], [0.122, 1.786, 10.373], [5.606, 5.266, 9.649], [2.376, 0.816, 11.105], [8.392, 3.17, 10.004], [3.797, 0.094, 11.4], [7.074, 5.351, 5.374], [8.817, 5.601, 8.945], [9.961, 3.607, 12.187], [9.993, 3.36, 6.136], [0.382, 4.575, 10.146], [6.466, 9.771, 8.136], [3.708, 4.437, 5.848], [0.732, 9.896, 9.537], [3.584, 1.677, 6.457], [1.692, 5.33, 12.344], [7.146, 3.866, 6.042], [3.245, 4.648, 10.302], [4.85, 10.363, 10.24], [8.75, 9.939, 10.168], [3.853, 7.955, 12.882], [5.812, 2.971, 5.812], [7.831, 4.502, 14.992], [-0.317, 6.847, 23.252], [6.687, 6.846, 23.245], [3.186, 0.228, 21.774], [4.935, 2.892, 22.875], [6.686, 0.23, 21.776], [4.936, 4.363, 21.482], [8.438, 6.891, 21.289], [8.435, 2.892, 22.882], [3.807, 8.013, 18.936], [1.852, 8.267, 19.301], [6.765, 5.771, 19.665], [8.544, 6.646, 19.035], [4.937, 6.89, 21.289], [8.436, 4.363, 21.491], [1.386, 4.721, 19.074], [8.606, 1.457, 18.068], [7.445, 8.2, 14.672], [7.296, 2.21, 14.469], [6.686, 5.477, 21.772], [6.682, 4.04, 23.302], [9.188, 1.954, 15.096], [-0.314, 5.479, 21.778], [9.404, 5.683, 15.064], [3.148, 5.522, 19.734], [8.684, 9.468, 16.964], [-0.637, 2.708, 16.779], [1.427, 1.243, 18.877], [4.642, 1.362, 18.101], [0.11, 7.419, 14.976], [1.432, 1.643, 21.292], [1.435, 9.616, 21.491], [4.656, 2.811, 19.29], [1.401, 9.503, 17.891], [8.75, 6.682, 16.923], [-0.316, 0.23, 21.778], [4.938, 1.64, 21.292], [6.976, 8.235, 16.633], [1.432, 6.894, 21.294], [-0.233, 0.337, 19.715], [3.186, 5.478, 21.773], [6.117, 2.62, 15.912], [3.187, 6.844, 23.248], [6.651, 0.272, 14.348], [8.435, 9.614, 21.486], [3.186, 4.037, 23.3], [-0.648, 8.219, 19.13], [4.936, 9.612, 21.485], [4.951, 6.296, 18.921], [6.585, 3.109, 19.671], [7.227, 8.242, 18.768], [-0.315, 1.597, 23.253], [2.962, 10.527, 19.708], [8.452, 2.847, 19.457], [1.436, 2.892, 22.878], [5.842, 6.557, 17.08], [6.684, 9.288, 23.302], [-0.318, 9.29, 23.303], [0.107, 3.048, 18.942], [-0.395, 5.457, 19.731], [8.544, 9.988, 18.889], [1.434, 8.142, 22.879], [3.186, 9.287, 23.302], [-0.314, 4.04, 23.305], [8.448, 4.08, 17.837], [6.686, 1.597, 23.251], [2.581, 2.998, 19.152], [3.185, 1.595, 23.247], [1.436, 4.364, 21.489], [8.435, 1.643, 21.295], [4.936, 8.14, 22.875], [8.435, 8.141, 22.875], [0.131, 4.452, 15.959], [0.998, 1.619, 16.968], [5.525, 9.462, 16.852], [0.86, 1.367, 13.796], [4.982, 9.912, 18.837], [0.624, 7.773, 12.936], [4.221, 0.851, 15.673], [2.62, 7.752, 13.901], [6.804, 10.651, 19.718], [1.376, 6.656, 18.093], [6.618, 4.453, 16.801], [-0.058, 8.264, 16.892], [2.654, 5.89, 15.594], [10.124, 9.613, 12.518], [7.463, 7.42, 10.562], [4.803, 4.431, 18.094]]}, "run_times": ["melt and quench of 2 cells with the learned potential PET-MAD, 64 runs (160 atoms): 1,968 to 5,215 s each on 4 vCPUs (AMD EPYC, Intel Xeon).", "r²SCAN relaxation, 125 runs (160 atoms): 128 to 1,288 s each on 16 vCPUs (AMD EPYC, Intel Xeon).", "HSE06 single point, 4 runs (160 atoms): 514 to 918 s each on 16 vCPUs (AMD EPYC, Intel Xeon)."]}